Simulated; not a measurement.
{"material": "Ge/Si₀.₇₅Ge₀.₂₅ on Si₀.₇₅Ge₀.₂₅(001)", "family": "junctions of silicon, germanium and tin", "design": {"substrate": "Si0.75Ge0.25", "face": "001", "first": "Ge", "second": "Si0.75Ge0.25"}, "junction": "Ge/Si₀.₇₅Ge₀.₂₅ on Si₀.₇₅Ge₀.₂₅(001)", "substrate": "Si0.75Ge0.25", "face": "001", "method": "VASP. Each layer is strained to the substrate's lattice and relaxed in r²SCAN+rVV10. Its band edges are HSE06's, plus the shift that spin–orbit coupling gives the valence edge in r²SCAN. A superlattice of the two, relaxed in r²SCAN, lines them up. An alloy's conduction edge is the centre of its lowest unfolded valley. Its valence edge comes from the centre of its cell's three top levels, split again by the standard three-band formula, with its parents' calculated splitting under this strain and the cell's own strength of spin–orbit coupling.", "check_against_measurements": {"summary": "Against 19 measured junctions on (001), the barrier for holes missed by 0.10 eV on average, which passed narrowly. Most were measured by only one laboratory each, 17 have pure silicon as one side, and only three differ in tin, by up to 10%. The four barriers for electrons all join silicon to alloys with at most 35% germanium, so those in germanium-rich or tin alloys are unchecked, as are junctions of germanium with its tin alloys, the (110) face and the gaps.", "properties": {"barrier for holes": {"bar": "met", "least_change_taken_as_resolved": "0.2 eV"}, "barrier for electrons": {"bar": "missed, with only four measured junctions against the six needed, though those were 0.05 eV off on average", "least_change_taken_as_resolved": "0.2 eV"}}}, "limits": "The atoms are at rest and the interfaces abrupt. Each layer is taken as coherent and uniform, whether or not it could be grown so. This method's gaps are mostly too small, by up to about 0.3 eV in cubic III–V compounds, 0.5 in cubic II–VI ones and 0.9 in ZnO, so it can close a narrow gap that is really open. Against the centre of the top levels in cells of 256 atoms, in r²SCAN without spin–orbit coupling, an alloy's valence edge was mostly within 0.04 eV, but up to 0.12 too low in alloys of very unlike anions, whose highest, partly localised level lay up to 0.18 above it. The small cell also mixes the valleys, so the conduction edge can lie 0.3 eV above the cell's lowest level, and is then uncertain by about 0.1.", "definition": "A barrier is the step in energy that a carrier meets in passing from the first layer into the second, as the mean of the superlattice's two interfaces. For electrons it is the second layer's conduction edge less the first's, and for holes the first layer's valence edge less the second's.", "barriers_eV": {"HSE06": {"electrons": -0.347, "holes": 0.725}, "HSE06 with spin–orbit coupling": {"electrons": -0.347, "holes": 0.784}}, "alignment_as_calculated": "of type II, with electrons in the second layer and holes in the first, whose edges lie 0.24 eV apart", "first_layer": {"material": "Ge", "cell": "four atoms", "unstrained_a_by_Vegards_law_A": 5.65, "mean_strain_in_plane_percent": -2.9, "strain_along_growth_axis_percent": 2.15, "mean_tensile_stress_in_plane_GPa": -4.7, "mean_bond_lengths_A": {"Ge–Ge": 2.417}, "band_gap_eV": {"HSE06": 0.681, "HSE06 with spin–orbit coupling": 0.583}, "HSE06_valleys_above_conduction_edge_eV": {"Δ": [-0.0, -0.0, 0.51], "L": [0.06, 0.06, 0.06, 0.06], "X": [0.22, 0.22, 0.67], "Γ": [0.43]}, "r2SCAN_splitting_of_top_two_valence_bands_eV": 0.148, "structure_before_relaxing": {"cell_A": [[3.879, 0.0, 0.0], [0.0, 3.879, 0.0], [0.0, 0.0, 5.809]], "symbols": ["Ge", "Ge", "Ge", "Ge"], "positions_A": [[0.0, 0.0, 0.726], [1.94, 0.0, 2.178], [1.94, 1.94, 3.63], [0.0, 1.94, 5.083]]}, "structure_after_relaxing": {"cell_A": [[3.879, 0.0, 0.0], [0.0, 3.879, 0.0], [0.0, 0.0, 5.771]], "symbols": ["Ge", "Ge", "Ge", "Ge"], "positions_A": [[-0.0, -0.0, 0.721], [1.94, 0.0, 2.164], [1.94, 1.94, 3.607], [0.0, 1.94, 5.05]]}}, "second_layer": {"material": "Si0.75Ge0.25", "cell": "one special quasirandom structure of 32 atoms", "unstrained_a_by_Vegards_law_A": 5.486, "mean_strain_in_plane_percent": 0.0, "strain_along_growth_axis_percent": -0.18, "mean_tensile_stress_in_plane_GPa": 0.2, "mean_bond_lengths_A": {"Ge–Ge": 2.429, "Si–Ge": 2.39, "Si–Si": 2.358}, "band_gap_eV": {"HSE06": 1.059, "HSE06 with spin–orbit coupling": 1.02}, "HSE06_valleys_above_conduction_edge_eV": {"Δ": [0.03, 0.04, 0.0], "X": [0.12, 0.16, 0.09], "L": [0.78, 0.79, 0.78, 0.79], "Γ": [2.09]}, "splitting_of_top_two_valence_bands_from_its_parents_under_this_strain_eV": 0.0, "small_cells_own_highest_level_above_the_valence_edge_eV": 0.005, "structure_before_relaxing": {"cell_A": [[7.758, 0.0, 0.0], [0.0, 7.758, 0.0], [0.0, 0.0, 10.972]], "symbols": ["Si", "Si", "Si", "Ge", "Ge", "Si", "Si", "Si", "Si", "Si", "Si", "Si", "Ge", "Si", "Ge", "Si", "Si", "Si", "Si", "Si", "Ge", "Si", "Si", "Si", "Si", "Ge", "Ge", "Si", "Si", "Ge", "Si", "Si"], "positions_A": [[0.0, 0.0, 0.686], [1.94, 0.0, 2.057], [1.94, 1.94, 3.429], [0.0, 1.94, 4.8], [0.0, 0.0, 6.172], [1.94, 0.0, 7.543], [1.94, 1.94, 8.915], [0.0, 1.94, 10.286], [0.0, 3.879, 0.686], [1.94, 3.879, 2.057], [1.94, 5.819, 3.429], [0.0, 5.819, 4.8], [0.0, 3.879, 6.172], [1.94, 3.879, 7.543], [1.94, 5.819, 8.915], [0.0, 5.819, 10.286], [3.879, 0.0, 0.686], [5.819, 0.0, 2.057], [5.819, 1.94, 3.429], [3.879, 1.94, 4.8], [3.879, 0.0, 6.172], [5.819, 0.0, 7.543], [5.819, 1.94, 8.915], [3.879, 1.94, 10.286], [3.879, 3.879, 0.686], [5.819, 3.879, 2.057], [5.819, 5.819, 3.429], [3.879, 5.819, 4.8], [3.879, 3.879, 6.172], [5.819, 3.879, 7.543], [5.819, 5.819, 8.915], [3.879, 5.819, 10.286]]}, "structure_after_relaxing": {"cell_A": [[7.758, 0.0, 0.0], [0.0, 7.758, 0.0], [0.0, 0.0, 10.953]], "symbols": ["Si", "Si", "Si", "Ge", "Ge", "Si", "Si", "Si", "Si", "Si", "Si", "Si", "Ge", "Si", "Ge", "Si", "Si", "Si", "Si", "Si", "Ge", "Si", "Si", "Si", "Si", "Ge", "Ge", "Si", "Si", "Ge", "Si", "Si"], "positions_A": [[0.004, 0.008, 0.691], [1.947, -0.003, 2.044], [1.967, 1.939, 3.381], [0.002, 1.931, 4.744], [0.004, -0.018, 6.189], [1.944, 0.024, 7.559], [1.944, 1.939, 8.907], [0.011, 1.937, 10.267], [0.024, 3.873, 0.664], [1.943, 3.882, 2.037], [1.944, 5.82, 3.403], [0.031, 5.826, 4.774], [0.025, 3.896, 6.16], [1.967, 3.855, 7.538], [1.947, 5.819, 8.914], [-0.016, 5.822, 10.293], [3.875, 0.003, 0.685], [5.811, 0.023, 2.03], [5.79, 1.919, 3.407], [3.874, 1.955, 4.767], [3.875, 0.006, 6.167], [5.814, -0.003, 7.576], [5.816, 1.92, 8.933], [3.87, 1.933, 10.272], [3.856, 3.877, 0.659], [5.816, 3.854, 2.023], [5.815, 5.84, 3.431], [3.848, 5.802, 4.793], [3.855, 3.872, 6.14], [5.789, 3.883, 7.554], [5.812, 5.839, 8.94], [3.896, 5.826, 10.298]]}}, "superlattice_before_relaxing": {"cell_A": [[7.758, 0.0, 0.0], [0.0, 7.758, 0.0], [0.0, 0.0, 33.743]], "symbols": ["Ge", "Ge", "Ge", "Ge", "Ge", "Ge", "Ge", "Ge", "Ge", "Ge", "Ge", "Ge", "Ge", "Ge", "Ge", "Ge", "Ge", "Ge", "Ge", "Ge", "Ge", "Ge", "Ge", "Ge", "Ge", "Ge", "Ge", "Ge", "Ge", "Ge", "Ge", "Ge", "Ge", "Ge", "Ge", "Ge", "Ge", "Ge", "Ge", "Ge", "Ge", "Ge", "Ge", "Ge", "Ge", "Ge", "Ge", "Ge", "Si", "Si", "Si", "Ge", "Ge", "Si", "Si", "Si", "Si", "Si", "Si", "Si", "Ge", "Si", "Ge", "Si", "Si", "Si", "Si", "Si", "Ge", "Si", "Si", "Si", "Si", "Ge", "Ge", "Si", "Si", "Ge", "Si", "Si", "Si", "Si", "Si", "Ge", "Si", "Si", "Si", "Si", "Si", "Si", "Si", "Si", "Si", "Ge", "Ge", "Si"], "positions_A": [[0.0, 0.0, 0.721], [1.94, 0.0, 2.164], [1.94, 1.94, 3.607], [0.0, 1.94, 5.05], [0.0, 0.0, 6.493], [1.94, 0.0, 7.936], [1.94, 1.94, 9.379], [0.0, 1.94, 10.821], [0.0, 0.0, 12.264], [1.94, 0.0, 13.707], [1.94, 1.94, 15.15], [0.0, 1.94, 16.593], [0.0, 3.879, 0.721], [1.94, 3.879, 2.164], [1.94, 5.819, 3.607], [0.0, 5.819, 5.05], [0.0, 3.879, 6.493], [1.94, 3.879, 7.936], [1.94, 5.819, 9.379], [0.0, 5.819, 10.821], [0.0, 3.879, 12.264], [1.94, 3.879, 13.707], [1.94, 5.819, 15.15], [0.0, 5.819, 16.593], [3.879, 0.0, 0.721], [5.819, 0.0, 2.164], [5.819, 1.94, 3.607], [3.879, 1.94, 5.05], [3.879, 0.0, 6.493], [5.819, 0.0, 7.936], [5.819, 1.94, 9.379], [3.879, 1.94, 10.821], [3.879, 0.0, 12.264], [5.819, 0.0, 13.707], [5.819, 1.94, 15.15], [3.879, 1.94, 16.593], [3.879, 3.879, 0.721], [5.819, 3.879, 2.164], [5.819, 5.819, 3.607], [3.879, 5.819, 5.05], [3.879, 3.879, 6.493], [5.819, 3.879, 7.936], [5.819, 5.819, 9.379], [3.879, 5.819, 10.821], [3.879, 3.879, 12.264], [5.819, 3.879, 13.707], [5.819, 5.819, 15.15], [3.879, 5.819, 16.593], [0.004, 0.008, 18.005], [1.947, 7.756, 19.358], [1.967, 1.939, 20.695], [0.002, 1.931, 22.059], [0.004, 7.74, 23.503], [1.944, 0.024, 24.873], [1.944, 1.939, 26.221], [0.011, 1.937, 27.581], [0.024, 3.873, 17.979], [1.943, 3.882, 19.351], [1.944, 5.82, 20.717], [0.031, 5.826, 22.088], [0.025, 3.896, 23.474], [1.967, 3.855, 24.852], [1.947, 5.819, 26.228], [7.742, 5.822, 27.608], [3.875, 0.003, 17.999], [5.811, 0.023, 19.344], [5.79, 1.919, 20.721], [3.874, 1.955, 22.081], [3.875, 0.006, 23.482], [5.814, 7.755, 24.89], [5.816, 1.92, 26.247], [3.87, 1.933, 27.586], [3.856, 3.877, 17.973], [5.816, 3.854, 19.337], [5.815, 5.84, 20.745], [3.848, 5.802, 22.108], [3.855, 3.872, 23.454], [5.789, 3.883, 24.869], [5.812, 5.839, 26.254], [3.896, 5.826, 27.612], [0.004, 0.008, 28.957], [1.947, 7.756, 30.31], [1.967, 1.939, 31.648], [0.002, 1.931, 33.011], [0.024, 3.873, 28.931], [1.943, 3.882, 30.304], [1.944, 5.82, 31.67], [0.031, 5.826, 33.041], [3.875, 0.003, 28.952], [5.811, 0.023, 30.297], [5.79, 1.919, 31.673], [3.874, 1.955, 33.033], [3.856, 3.877, 28.926], [5.816, 3.854, 30.289], [5.815, 5.84, 31.698], [3.848, 5.802, 33.06]]}, "superlattice_after_relaxing": {"cell_A": [[7.758, 0.0, 0.0], [0.0, 7.758, 0.0], [0.0, 0.0, 33.743]], "symbols": ["Ge", "Ge", "Ge", "Ge", "Ge", "Ge", "Ge", "Ge", "Ge", "Ge", "Ge", "Ge", "Ge", "Ge", "Ge", "Ge", "Ge", "Ge", "Ge", "Ge", "Ge", "Ge", "Ge", "Ge", "Ge", "Ge", "Ge", "Ge", "Ge", "Ge", "Ge", "Ge", "Ge", "Ge", "Ge", "Ge", "Ge", "Ge", "Ge", "Ge", "Ge", "Ge", "Ge", "Ge", "Ge", "Ge", "Ge", "Ge", "Si", "Si", "Si", "Ge", "Ge", "Si", "Si", "Si", "Si", "Si", "Si", "Si", "Ge", "Si", "Ge", "Si", "Si", "Si", "Si", "Si", "Ge", "Si", "Si", "Si", "Si", "Ge", "Ge", "Si", "Si", "Ge", "Si", "Si", "Si", "Si", "Si", "Ge", "Si", "Si", "Si", "Si", "Si", "Si", "Si", "Si", "Si", "Ge", "Ge", "Si"], "positions_A": [[0.011, -0.022, 0.714], [1.945, 0.001, 2.159], [1.941, 1.94, 3.598], [-0.002, 1.94, 5.038], [-0.001, -0.0, 6.484], [1.939, 0.0, 7.931], [1.939, 1.94, 9.378], [-0.001, 1.94, 10.823], [-0.002, 0.0, 12.266], [1.938, -0.001, 13.706], [1.938, 1.933, 15.15], [0.009, 1.934, 16.611], [0.006, 3.9, 0.705], [1.944, 3.877, 2.151], [1.944, 5.817, 3.596], [-0.001, 5.817, 5.037], [-0.002, 3.879, 6.485], [1.939, 3.879, 7.931], [1.94, 5.819, 9.378], [-0.001, 5.818, 10.823], [-0.001, 3.879, 12.269], [1.938, 3.88, 13.716], [1.936, 5.825, 15.156], [0.004, 5.825, 16.618], [3.869, 0.002, 0.691], [5.814, -0.004, 2.14], [5.818, 1.939, 3.586], [3.881, 1.94, 5.04], [3.88, 0.001, 6.487], [5.819, -0.0, 7.932], [5.819, 1.94, 9.377], [3.88, 1.94, 10.824], [3.881, -0.0, 12.268], [5.82, 0.0, 13.717], [5.82, 1.939, 15.167], [3.869, 1.936, 16.606], [3.874, 3.876, 0.685], [5.815, 3.883, 2.14], [5.815, 5.819, 3.592], [3.88, 5.818, 5.044], [3.881, 3.878, 6.487], [5.819, 3.879, 7.932], [5.819, 5.818, 9.377], [3.88, 5.818, 10.823], [3.879, 3.88, 12.271], [5.82, 3.879, 13.719], [5.822, 5.82, 15.164], [3.875, 5.824, 16.603], [0.003, 0.004, 18.02], [1.95, 7.755, 19.358], [1.969, 1.938, 20.696], [0.001, 1.931, 22.056], [0.003, 7.741, 23.507], [1.945, 0.025, 24.878], [1.944, 1.94, 26.226], [0.011, 1.937, 27.584], [0.029, 3.877, 17.991], [1.944, 3.884, 19.358], [1.945, 5.821, 20.721], [0.032, 5.827, 22.09], [0.026, 3.897, 23.476], [1.968, 3.854, 24.855], [1.948, 5.819, 26.232], [7.743, 5.822, 27.611], [3.875, -0.002, 18.001], [5.808, 0.018, 19.344], [5.787, 1.919, 20.715], [3.875, 1.956, 22.082], [3.876, 0.007, 23.485], [5.814, 7.756, 24.896], [5.816, 1.919, 26.253], [3.869, 1.933, 27.591], [3.849, 3.882, 17.98], [5.814, 3.86, 19.334], [5.813, 5.84, 20.75], [3.847, 5.802, 22.112], [3.855, 3.871, 23.456], [5.788, 3.883, 24.873], [5.812, 5.84, 26.26], [3.896, 5.827, 27.618], [0.005, 0.008, 28.957], [1.944, 7.755, 30.315], [1.966, 1.941, 31.65], [0.006, 1.935, 33.024], [0.024, 3.872, 28.933], [1.943, 3.883, 30.306], [1.94, 5.818, 31.674], [0.03, 5.822, 33.049], [3.874, 0.005, 28.958], [5.815, 0.025, 30.295], [5.792, 1.915, 31.679], [3.872, 1.936, 33.029], [3.856, 3.876, 28.93], [5.816, 3.853, 30.293], [5.819, 5.845, 31.696], [3.85, 5.821, 33.049]]}, "run_times": ["r²SCAN+rVV10 relaxation of a strained layer in VASP, 2 runs (4 to 32 atoms): 169 to 1,095 s each on 16 vCPUs (Intel Xeon).", "r²SCAN and HSE06 levels of a strained layer in VASP, 2 runs (4 to 32 atoms): 178 to 1,542 s each on 16 vCPUs (AMD EPYC).", "r²SCAN levels of a strained layer, without and with spin–orbit coupling, in VASP, 2 runs (4 to 32 atoms): 91 to 342 s each on 16 vCPUs (Intel Xeon).", "r²SCAN relaxation of the superlattice in VASP (96 atoms): 765 s on 60 vCPUs (AMD EPYC)."]}